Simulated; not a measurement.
{"formula": "NaLiSn2S4", "space_group": "Fmm2", "property": "plasma frequency and Fermi velocity", "method": {"name": "r²SCAN", "program": "The DFT code and BoltzTraP2 26.3.1", "known_error": "In our tests on 28 metals, its plasma frequencies missed the measured ones by 13% in the median and were mostly too high, most of all in the magnets Fe and FeSn, at 1.7 and 2.6 times the measured."}, "notes": ["BoltzTraP2 interpolated the bands from 1344 irreducible k-points. The sums over the Fermi surface are at 300 K, without spin–orbit coupling. The plasma frequency is Drude's, unscreened. All electrons are taken to have one mean free path λ, which isn't calculated. Correlations that make electrons heavier are left out."], "values": {"plasma_frequency_eV": 3.54, "rms_fermi_velocity_1e5_m_per_s": 9.0, "resistivity_times_mean_free_path_1e-16_ohm_m2": 38.9, "lowest_plasma_frequency_eV": 1.58, "highest_plasma_frequency_eV": 5.63, "resistivity_times_mean_free_path_along_best_axis_1e-16_ohm_m2": 17.8, "resistivity_times_mean_free_path_along_worst_axis_1e-16_ohm_m2": 111}, "structure": {"cell": {"a": 7.88, "b": 10.04, "c": 9.023}, "sites": [["Na", "4a", 0, 0, 0], ["Li", "4a", 0, 0, 0.454], ["Sn", "8b", 0.25, 0.25, 0.2149], ["S", "8c", 0, 0.2334, 0.5361], ["S", "8d", 0.2401, 0, 0.2841]], "relaxed_in": "r²SCAN", "starting_structure": "a calculated one from the Alexandria database"}, "ground_state": {"method": "r²SCAN", "program": "dft", "energy_above_hull_meV_per_atom": 91, "magnetic_order": "none"}, "notes_on_the_results": {"notes": ["The plasma frequency is 5.63 eV along b, 1.84 along c and 1.58 along a, with a root mean square of 3.54. On their own k-mesh, these sums have 0.13 states per eV and atom at the Fermi level.", "The resistivity times λ is 17.8 × 10⁻¹⁶ Ω m² along b, 83.7 along c and 111 along a, with a harmonic mean of 38.9."]}, "run_times": {"this_property": ["r²SCAN single point with band energies (8 atoms, 288 k-points, bands at 86 k-points): 37 s on 4 vCPUs (Intel Xeon).", "r²SCAN single point with band energies, 6 runs (8 atoms, 288 k-points): from 9 s to 30 s (both of those: bands at 320 k-points) on 16 vCPUs, summing to 2.4 min.", "BoltzTraP2, band interpolation and Boltzmann transport, 4 runs (8 atoms, 2 bands): from 7 s (497 irreducible k-points) to 12 s (1,344 irreducible k-points) on 4 vCPUs (AMD EPYC), summing to 35 s.", "Together these used 42 vCPU-minutes."]}}